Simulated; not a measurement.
{"property": "capture of carriers at a defect's level", "host": "bixbyite In₂O₃", "formula": "In2O3", "space_group": "Ia-3", "defect": "a vacancy of In next to an interstitial H", "symbol": "v_In–H_i", "level": "(+2/+1)", "lies_on": "site 2 of In's 2 kinds (6 O at a mean 2.19 Å in the crystal)", "series": ["Capture at the levels of v_In–H_i in bixbyite In₂O₃", "Capture at the (+2/+1) level of v_In in bixbyite In₂O₃, alone and with a neighbouring defect", "Capture at the (+2/+1) level of H_i in bixbyite In₂O₃, alone and with a neighbouring defect"], "method": "Every value is calculated by DFT, and not measured, in our plane-wave PAW DFT code. Each is under its method's name: the screened hybrid HSE06; DD-r²SCAN, which is r²SCAN with a share of 1/ε∞ = 0.232 of unscreened exact exchange; the middle-range hybrid HISS; or plain r²SCAN, whose gap is too narrow. The cell has 160 sites, on r²SCAN's lattice, with one mean-value k-point and smooth cutoffs centred on 510 eV (HSE06 and HISS) and 540 eV (DD-r²SCAN and r²SCAN). Each charge's start came from a search of many sites, shapes and spins in r²SCAN and HSE06, on an earlier build. HSE06 relaxed those starts. To find two states that a downhill path joins, one charge's structure is then given the other charge and relaxed. Each method relaxed both states at those spins, and followed each along the line through the minima, with closed shells kept unpolarised. Lower electronic states were searched for at both minima's structures, and not at the other points. The points take a looser SCF tolerance than the default, which moved a test's energy by under 0.2 meV. Where the carrier leaves its orbital on the defect, the difference of the two curves is extended as a straight line. Levels have Kumagai and Oba's correction (Phys. Rev. B 89, 195205), and count from that method's own band edges. The ions beyond the cell are added, as a second vibration that a point charge displaces, to the relaxation energies, Huang–Rhys factors, light, barriers and cross-sections. Cross-sections follow Alkauskas, Yan and Van de Walle (Phys. Rev. B 90, 075202), on each method's anharmonic curves. All take HSE06's electron–phonon coupling with the bands within 26 meV of the edge, uncorrected for the cell's charge, and a point charge's Sommerfeld factor at HSE06's harmonic mean mass. That analysis is by our own code. There is no spin–orbit coupling, dispersion term, vibrational entropy or narrowing of the gap by vibrations.", "lab_check": {"result": "This kind missed most of the marks that were set before it was compared with measurements. Only its levels passed. The figures are HSE06's, mostly for Si, Ge and GaN, and no gate oxide or silicon nitride was checked.", "levels": "Passed in HSE06 and DD-r²SCAN, and missed in the other two. 55 of 57 were found, and missed by 0.13 eV on average (10% of the gap), and by up to 0.67. DD-r²SCAN's missed by 0.13, HISS's by 0.18 and r²SCAN's by 0.28. Differences within a host missed by 0.14 eV, which is 90% of their mean size, though those over 0.2 eV had the right sign in 93% of pairs. The only three in oxides (Ga₂O₃ and ZnO) were all about 0.4 eV too shallow (34 to 71% of their depth). HSE06's gaps of GaN and AlN are 8% too narrow, and the other hybrids' 5 to 16% too wide. Oxides' gaps may be further off.", "relaxation_energies": "Missed. 20 were too large by 0.17 eV on average (53% of the measured mean), as an offset and not a factor, and the other hybrids' were larger still. In GaN about 0.07 eV of that comes from how the measured ones are defined. Changes within a host were good to 28%, and those over 0.1 eV had the right sign in 96% of pairs. Ten phonon energies were 37% too low, largely as they leave out the ions beyond the cell.", "light": "Missed. All 16 energies were too low, by 0.45 eV on average (17%; DD-r²SCAN's missed by 12% and HISS's by 11%) and by up to 1.3 in ZnO, though changes over 0.2 eV within a host all had the right sign. Ten widths in GaN were within 11% on average, but their order was unreliable.", "cross_sections": "Missed badly. 30 of 44 got a value. The 16 that release under three times their relaxation energy were off by a median factor of 10, and by up to 10⁵. The other 14 were off by a median factor of about 6,000, and by up to 10¹⁰ or more, nearly all too low, as were all 7 at attractive centres.", "barriers": "Missed. The cross-sections' own had a value for only 11, which missed by 0.02 eV on average, or as much as their size. Of the 16 classical barriers on the curves, 8 were under 0.1 eV, and the rest were 0.12 to 2.3 eV. So a high barrier or a small cross-section here doesn't show that the real capture is slow."}, "known_error": "A random sample, of 69 levels of 25 defects, was repeated in HSE06 in a cell about twice as large, at one k-point. In gaps over 2 eV the levels moved by 0.3% of the gap on average, the relaxation energies by 1.5% of their mean and the barriers by 5% of theirs. In narrower gaps those were 1.3%, 7% and 27%, the last mostly in a few cases. Cross-sections typically moved under twofold, but at worst by over 10⁵ (in Ge). By the later, fuller set of those repeats, about one in nine distances between the minima, and one in seven Huang–Rhys factors, moved by 10% or more. Searching 26 crossings in all coordinates changed their barriers by about 20% of their mean, and lowered 5 by over 0.1 eV. In a small cell, VASP's HSE06 repeated 172 sums of the two relaxation energies to 0.3% of their mean in the wider gaps, and to 0.5% in the narrower. In one more it ended in another electronic state, and was 55% higher. A barrier that rests on an extended curve is rough. Searching 61 defects again, with three times the random moves, found a lower state at 7 of their 183 stable charges (4%).", "definitions": "Q is the mass-weighted distance along the straight line from the higher charge's minimum (x = 0) to the lower's (x = 1). A charge's relaxation energy is its energy at the other's structure above its own minimum. Its phonon energy is from the cell's curvature along Q about that minimum, and its Huang–Rhys factor counts the phonons in its relaxation. A barrier on the curves is the least classical energy at which the two states meet, with the carrier at its band's edge. Tunnelling or a crossing off the line can make a real activation energy far lower, and a repulsive centre's field adds to it. Marcus's is (released − λ)²/4λ, for the mean relaxation energy λ, where the two are within twofold. A capture is inverted if it releases more than the final charge's relaxation energy. Light's energies are vertical ones, between the level and that band's edge. They're given where they lie in the gap and both charges keep the carrier on the defect, and don't show that it glows. A width is at half height, for a Gaussian. It takes one vibration along the line for all those in the cell, and so is narrower than they would give wherever soft and stiff ones both take part. A cross-section is for direct capture by many phonons alone, into one final structure, and is the coefficient over √(3kT/m), with the density-of-states mass. It leaves out capture through excited or hydrogen-like states, other vibrations, Auger capture and light, so a real one can be far larger. The carrier is taken to be in its band, though many oxides trap holes by themselves. A host's atom between the sites, with an empty site beside it, has sometimes just swung aside by about 1 Å, with its bonds whole. A small v is a vacancy.", "notes_with_values_in_HSE06_unless_they_name_another_method": ["In this host HSE06 traps a hole with no defect, about 0.12 eV from its band's edge. So a defect binds one only by as much as its level is deeper than that.", "Some of these results are doubtful; see the notes after them."], "band_gap_eV": {"HSE06": 2.6, "DD-r²SCAN": 3.52, "HISS": 3.55, "r²SCAN": 1.67}, "level_above_valence_band_eV": {"HSE06": 0.56, "DD-r²SCAN": 1.13, "HISS": 1.1, "r²SCAN": -0.06}, "distance_between_the_minima_u½Å": {"HSE06": 2.92, "DD-r²SCAN": 3.01, "HISS": 3.09, "r²SCAN": 2.07}, "longest_move_of_an_atom_Å": {"HSE06": 0.17, "DD-r²SCAN": 0.17, "HISS": 0.17, "r²SCAN": 0.1}, "part_of_each_relaxation_energy_from_ions_beyond_the_cell_eV": 0.22, "states": [{"charge": 2, "net_spin_μB": 2, "structure_in_HSE06": "One H lies between the sites, with 1 O at 0.97 Å. A 6-fold site of In is empty, 1.32 Å from the H. Of the host's other atoms, these have drawn together: O–O from 2.96 to 1.30 Å. Of the host's other atoms, these have drawn apart: In–O from 2.23 to 3.15 Å and In–O from 2.23 to 3.14 Å.", "relaxation_is_a_rough_one_from_an_extended_curve_in": "r²SCAN", "relaxation_energy_eV": {"HSE06": 0.88, "DD-r²SCAN": 1.06, "HISS": 1.19, "r²SCAN": 0.5}, "phonon_energy_meV": {"HSE06": 27, "DD-r²SCAN": 28, "HISS": 28, "r²SCAN": 23}, "Huang_Rhys_factor": {"HSE06": 28.0, "DD-r²SCAN": 33.0, "HISS": 37.0, "r²SCAN": 15.0}}, {"charge": 1, "net_spin_μB": 1, "structure_in_HSE06": "One H lies between the sites, with 1 O at 0.97 Å. A 6-fold site of In is empty, 1.33 Å from the H. Of the host's other atoms, these have drawn together: O–O from 2.96 to 1.30 Å. Of the host's other atoms, these have drawn apart: In–O from 2.23 to 3.15 Å and In–O from 2.23 to 3.16 Å.", "relaxation_energy_eV": {"HSE06": 1.09, "DD-r²SCAN": 1.17, "HISS": 1.26, "r²SCAN": 0.69}, "phonon_energy_meV": {"HSE06": 31, "DD-r²SCAN": 31, "HISS": 32, "r²SCAN": 31}, "Huang_Rhys_factor": {"HSE06": 32.0, "DD-r²SCAN": 34.0, "HISS": 36.0, "r²SCAN": 18.0}}], "electron_capture": {"reaction": "v_In–H_i(+2) + e⁻ → v_In–H_i(+1)", "centre": "attractive", "energy_released_eV": {"HSE06": 2.05, "DD-r²SCAN": 2.39, "HISS": 2.45, "r²SCAN": 1.73}, "barrier_rests_on_an_extended_curve_in": "HSE06 and r²SCAN", "Marcus's_barrier_eV": {"HSE06": 0.28, "DD-r²SCAN": 0.36, "HISS": 0.31, "r²SCAN": 0.53}, "emitted_light_eV": {"HSE06": 0.95, "DD-r²SCAN": 1.22, "HISS": 1.19, "r²SCAN": 1.04}, "its_width_at_0_K_eV": {"HSE06": 0.47, "DD-r²SCAN": 0.48, "HISS": 0.5, "r²SCAN": 0.43}, "absorbed_light_that_frees_the_carrier_eV": {"DD-r²SCAN": 3.45}, "doubts_on_the_cross_section": "An attractive centre often captures much faster through its hydrogen-like states.", "direct_multiphonon_cross_section_at_300_K_cm²": {"HSE06": 3.3e-17, "DD-r²SCAN": 1.5e-18, "HISS": 3.5e-18, "r²SCAN": 2.1e-18}, "its_range_among_the_hybrids_in_decades": 1.3, "in_HSE06": {"coupling_eV_per_u½Å": 0.007, "coupling_taken_at": "v_In–H_i(+1)", "Sommerfeld_factor_at_300_K": 14.0, "coefficient_at_300_K_cm³_per_s": 8.2e-10, "cross_section_cm²": {"150 K": 9.6e-18, "450 K": 8.4e-17}, "its_activation_energy_near_300_K_eV": 0.06}}, "hole_capture": {"reaction": "v_In–H_i(+1) + h⁺ → v_In–H_i(+2)", "centre": "repulsive", "energy_released_eV": {"HSE06": 0.56, "DD-r²SCAN": 1.13, "HISS": 1.1, "r²SCAN": -0.06}, "barrier_rests_on_an_extended_curve_in": "DD-r²SCAN and r²SCAN", "barrier_on_the_curves_eV": {"HSE06": 0.04, "DD-r²SCAN": 0.0, "HISS": 0.0}, "Marcus's_barrier_eV": {"HSE06": 0.05, "DD-r²SCAN": 0.0, "HISS": 0.0, "r²SCAN": 0.18}, "emitted_light_eV": {"DD-r²SCAN": 0.07}, "absorbed_light_that_frees_the_carrier_eV": {"HSE06": 1.65, "DD-r²SCAN": 2.3, "HISS": 2.35, "r²SCAN": 0.63}, "doubts_on_the_cross_section": "A point charge overstates the repulsion of so heavy or weakly screened a carrier.", "direct_multiphonon_cross_section_at_300_K_cm²": {"HSE06": 9.7e-22, "DD-r²SCAN": 4.7e-21, "HISS": 4e-21, "r²SCAN": 2.2e-24}, "its_range_among_the_hybrids_in_decades": 0.7, "in_HSE06": {"coupling_eV_per_u½Å": 0.005, "coupling_taken_at": "v_In–H_i(+2)", "Sommerfeld_factor_at_300_K": 3.1e-06, "coefficient_at_300_K_cm³_per_s": 5.1e-15, "cross_section_cm²": {"150 K": 1.5e-23, "450 K": 7e-21}, "its_activation_energy_near_300_K_eV": 0.14}}, "agreement_between_methods": {"the_level_lies": {"in the gap's lower half": "HSE06, DD-r²SCAN and HISS", "outside the gap": "r²SCAN"}, "the_lower_barrier_on_the_curves_is": {"the hole's": "HSE06, DD-r²SCAN, HISS and r²SCAN"}, "the_electron's_capture_is": {"inverted": "HSE06, DD-r²SCAN, HISS and r²SCAN"}, "the_hole's_capture_is": {"not inverted": "HSE06, HISS and r²SCAN", "inverted": "DD-r²SCAN"}, "range_of_λ_among_the_hybrids_as_percent_of_its_mean": 21}, "atoms_in_HSE06": {"orbital_that_takes_the_carrier": "By Löwdin's projections at x = 0.5 and one k-point, which can make like atoms differ, it has 77% on O6 (mostly p), and 3% on the half of the atoms that is furthest from the defect.", "bonds_and_near_distances_that_change_most_Å_from_+2_to_+1": ["O6–In4 2.277 → 2.106", "In6–O6 2.172 → 2.043", "O6–In5 2.180 → 2.067", "O4–O5 3.844 → 3.939", "O6–O5 2.963 → 3.049", "In5–O9 2.130 → 2.216", "In6–O8 2.175 → 2.237", "In6–O10 2.159 → 2.220", "O3–O4 3.881 → 3.941"], "shortest_distances_between_a_vacancy's_neighbours_Å": ["O–O 1.30 → 1.30 (2.96 in the perfect crystal)", "O–O 2.86 → 2.87 (2.83 in the perfect crystal)", "O–O 2.92 → 2.94 (2.81 in the perfect crystal)", "O–O 2.96 → 3.05 (2.83 in the perfect crystal)", "O–O 3.07 → 3.06 (2.81 in the perfect crystal)", "O–O 3.17 → 3.22 (2.81 in the perfect crystal)"], "columns": "atom | place at x = 0, in Å from the defect's middle | move to x = 1, in Å | moments at x = 0 and 1, in μB | Bader charges likewise", "nearest_atoms": ["H1 | -0.38 0.51 -0.17 | 0.00 0.00 -0.01 | 0.00 0.00 | 0.61 0.62", "O1 | -0.96 1.14 -0.63 | 0.00 0.00 0.00 | 0.00 0.00 | -1.27 -1.28", "O2 | 0.84 -0.04 1.90 | -0.02 0.01 0.01 | 0.46 0.46 | -0.41 -0.41", "O3 | -0.04 -1.00 1.91 | -0.02 0.01 0.02 | 0.47 0.47 | -0.41 -0.40", "O4 | 1.85 0.73 -1.00 | 0.01 0.05 -0.02 | 0.01 0.01 | -1.28 -1.28", "O5 | -1.08 -1.76 -1.01 | -0.06 -0.01 -0.01 | 0.03 0.01 | -1.27 -1.29", "O6 | 1.81 -2.33 -0.74 | 0.04 0.07 0.00 | 0.86 0.00 | -0.74 -1.28", "In1 | 0.47 2.00 -2.08 | 0.00 0.00 0.00 | 0.00 0.00 | 1.99 1.98", "In2 | -2.13 -0.22 -2.02 | 0.00 -0.01 0.00 | 0.00 0.00 | 1.98 1.98", "In3 | -2.55 2.06 0.54 | 0.00 0.00 0.00 | 0.00 0.00 | 1.99 1.99", "In4 | 2.89 -0.79 -2.02 | -0.04 -0.07 0.07 | 0.01 0.00 | 1.98 1.98", "In5 | 0.26 -3.02 -2.11 | 0.11 0.03 0.12 | 0.01 0.00 | 1.99 1.99", "In6 | 3.36 -3.10 0.57 | -0.08 0.03 -0.10 | 0.01 0.00 | 1.98 1.98", "O7 | 4.43 -1.63 -0.67 | 0.10 -0.01 -0.01 | 0.02 0.00 | -1.30 -1.31", "O8 | 4.08 -1.74 2.11 | -0.01 0.00 -0.02 | 0.00 0.00 | -1.31 -1.31", "O9 | -0.99 -4.05 -3.49 | 0.03 0.04 0.05 | 0.00 0.00 | -1.31 -1.31", "O10 | 4.52 -4.50 1.73 | -0.03 0.03 -0.03 | 0.00 0.00 | -1.31 -1.31"]}, "curves_in_HSE06": {"columns": "x | Q in u½Å | the cell's energy in eV above its own minimum, of v_In–H_i(+2) | of v_In–H_i(+1). Brackets mark a point that the curve leaves out, as one charge's electrons are changing their state there or before it, and a dash one that wasn't obtained.", "points": ["-1.93 | -5.66 | 2.590 | –", "-1.40 | -4.10 | 1.391 | –", "-0.91 | -2.65 | 0.594 | (2.767)", "-0.44 | -1.28 | 0.139 | 1.717", "0.00 | 0.00 | 0.000 | 0.871", "0.25 | 0.73 | 0.046 | 0.502", "0.50 | 1.46 | 0.182 | 0.229", "0.75 | 2.19 | 0.398 | 0.059", "1.00 | 2.92 | 0.657 | 0.000", "1.39 | 4.06 | (1.004) | 0.152", "1.77 | 5.17 | – | 0.616", "2.14 | 6.25 | – | 1.418", "2.51 | 7.35 | – | 2.621"]}, "host_crystal": {"primitive_cell_Å": ["5.0785 5.0785 5.0785", "5.0785 -5.0785 -5.0785", "-5.0785 5.0785 -5.0785"], "supercell_matrix": [[-1, 1, 0], [-1, -1, -2], [-1, -2, -1]], "nearest_image_Å": 14.4, "means_over_directions_in_r²SCAN": {"optical_permittivity": 4.31, "static_permittivity": 10.5, "mean_longitudinal_optical_phonon_meV": 70}, "masses_of_one_band_and_valley_in_HSE06": {"electron": {"density_of_states": 0.22, "harmonic_mean": 0.22}, "hole": {"density_of_states": 5.0, "harmonic_mean": 4.4}}}, "notes_on_the_results": {"notes_with_values_in_HSE06_unless_they_name_another_method": ["In r²SCAN the level lies outside the gap, so one of the two charges would give up its carrier to a band."]}, "run_times": ["HSE06 relaxation and search for lower electronic states in our DFT code, 3 runs (160 atoms): 31 to 38 s each on one H100.", "HSE06 in our DFT code: both charges' relaxations, the points of both curves, and the searches for lower electronic states (160 atoms): 301 s on one H100.", "HSE06 relaxation of the perfect supercell, and band edges in the primitive cell, in our DFT code (160 atoms): 18 s on one H200.", "HSE06 electron–phonon couplings with the band edges in our DFT code (160 atoms): 318 s on one H100.", "DD-r²SCAN in our DFT code: both charges' relaxations, the points of both curves, and the searches for lower electronic states (160 atoms): 446 s on one H100.", "DD-r²SCAN relaxation of the perfect supercell, and band edges in the primitive cell, in our DFT code (160 atoms): 17 s on one H100.", "HISS in our DFT code: both charges' relaxations, the points of both curves, and the searches for lower electronic states (160 atoms): 358 s on one H100.", "HISS relaxation of the perfect supercell, and band edges in the primitive cell, in our DFT code (160 atoms): 38 s on one H200.", "r²SCAN in our DFT code: both charges' relaxations, the points of both curves, and the searches for lower electronic states (160 atoms): 1,273 s on 32 vCPUs (AMD EPYC 9755).", "r²SCAN relaxation of the perfect supercell, and band edges in the primitive cell, in our DFT code (160 atoms): 28 s on 32 vCPUs (AMD EPYC)."]}